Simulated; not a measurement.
{"formula": "Ta4AlC3", "space_group": "P6_3/mmc", "property": "the elastic constants, and the bulk, shear and Young's moduli", "method": {"name": "small strains, starting from the crystal as relaxed in PBEsol", "program": "our DFT code", "run_in": "PBEsol", "as_run": ["Our DFT code strained the relaxed crystal, in PBEsol."], "in_general": "The cell is strained slightly along each independent direction, its atoms are relaxed, and the elastic constants are read from the stresses, in the ground state's own method and magnetic order. The moduli are Hill's means for a dense polycrystal at 0 K. They say how a perfect crystal gives at first, and nothing of when it yields or breaks. Our DFT code, VASP or ABINIT gives the forces and stresses, and our own scripts fit the constants to them. Outside our DFT code they also relax the atoms, and they correct VASP's stress for its cutoff.", "caveats": ["Two forms have this group. This is α, of the Ti₄AlN₃ type, and β is calculated apart."]}, "notes": ["Our DFT code strained the relaxed crystal, in PBEsol."], "caution": "Some of these results are doubtful; see the notes after them.", "structure": {"cell": {"a": 3.111, "c": 24.066}, "sites": [["Ta", "4e", 0, 0, 0.1572], ["Ta", "4f", "1/3", "2/3", 0.0551], ["Al", "2c", "1/3", "2/3", 0.25], ["C", "2a", 0, 0, 0], ["C", "4f", "1/3", "2/3", 0.608]], "relaxed_in": "PBEsol", "starting_structure": "a measured one from the Crystallography Open Database"}, "values": {"bulk_modulus_in_GPa": 249, "shear_modulus_in_GPa": 160, "Young's_modulus_in_GPa": 395}, "notes_on_the_results": {"notes": ["Elastic constants in GPa (atoms relaxed under strains of about 2%, x along a and y in the plane of a and b): C₁₁ = 465, C₁₂ = 159, C₁₃ = 153, C₃₃ = 390, C₄₄ = 184.", "A polycrystal, by Hill's mean: bulk modulus 249 GPa, shear modulus 160 GPa, Young's modulus 395 GPa, Poisson's ratio 0.24.", "A strain moves atoms by up to 0.07 Å, so a constant may depend on the strain's size."]}, "run_times": {"this_calculation": ["Our DFT code, PBEsol relaxation in a fixed cell for the elastic constants, 5 runs (16 atoms, 1,452 k-points): from 17 s (3 steps) to 73 s (5 steps) on 16 vCPUs, summing to 3.5 min.", "Our DFT code, PBEsol single point for the elastic constants (16 atoms, 1,452 k-points): 7 s on 16 vCPUs (Intel Xeon).", "Together these used 57 vCPU-minutes."]}}